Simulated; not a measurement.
{"material": "amorphous Si₀.₇Ga₀.₃O₁.₈₅ on GaN", "family": "amorphous insulators on GaN and silicon carbide", "design": {"channel": "GaN", "host": "Si", "guest": "Ga", "share": 0.3, "nitrogen": 0}, "what": "one periodic stack of amorphous Si₀.₇Ga₀.₃O₁.₈₅ and GaN(0001), with two interfaces", "formula": "Ga132H18N120O83Si28", "method": "Quenched from the melt with the learned potential PET-MAD, and partly relaxed in r²SCAN with the channel's inner planes held. The barriers use this stack's line-up, HSE06 edges for the channel, and dielectric-dependent PBE0 edges for the vibrating glass. The channel is two mirrored halves, whose backs are capped with hydrogen and face each other across a gap.", "check_against_measurements": {"summary": "Barriers for holes were compared with 18 photoemission values from three groups, mostly of simple oxides on GaN. A change of insulator within one group's values was 0.63 eV off, against 1.03 eV for predicting no change, but among the metal oxides alone it was hardly better than predicting no change. Barriers for electrons failed the same check (1.6 eV off, no better than no change), and oxynitrides, the interface's own dipole and the other properties are unchecked.", "properties": {"barrier for holes": {"bar": "missed, with an error in a change of 0.63 eV, where 0.5 was allowed and predicting no change gives 1.03", "least_change_taken_as_resolved": "0.65 eV"}}, "failed": {"barrier for electrons": "an error in a change of 1.63 eV, against a bar of 0.50 and 1.60 for predicting no change"}}, "known_limit": "Against 12 measured cases on GaN and SiC, ten of this method's conduction edges were within about 0.8 eV, as often high as low. MgO's was about 3 eV too low, and that of an oxide of Al and Ti 1.5 eV too high. So a change in the barrier for electrons between insulators was no better than predicting none.", "caveats": ["By our own rule, a cell is partly crystallised if its cations' strongest Bragg peak is over half a perfect crystal's. Glassy ones have 0.15 to 0.4 of it, and some lie between.", "The hybrid's gaps of these glasses can miss those of real films by about 2 eV either way. Silica's is 9.9 eV against a measured 8.9 (Afanas'ev and Stesmans, 2000), and MgO's barriers on GaN are 2.3 eV for holes and 0.1 for electrons, against a measured 1.2 and 2.8 (Supardan and colleagues, 2019)."], "against_photoemission": "This very pair wasn't compared. In the check's SiO₂ on GaN, the barrier for holes is within 0.1 eV of the median of 2 series of measurements (whose values span 1.2 eV). This design may miss by another amount.", "quench_ps": 13.8, "partly_crystallised": false, "strongest_bragg_peak_of_the_cations": 0.231, "barriers_ev": {"electrons": 3.208, "holes": 1.691}, "r2scan_gap_at_one_k_point_ev": 1.728, "largest_force_left_ev_angstrom": 0.131, "structure_from_learned_potential": {"lattice_angstrom": [[9.567, 5.524, 0.0], [-9.567, 5.524, 0.0], [0.0, 0.0, 47.049]], "sites_fractional": [["Ga", 0.0212, 0.5097, 0.5963], ["Ga", 0.1704, 0.8398, 0.594], ["Ga", 0.0015, 0.9958, 0.5957], ["Ga", 0.1791, 0.3334, 0.5964], ["Ga", 0.3252, 0.6543, 0.5983], ["Ga", 0.3292, 0.1874, 0.5965], ["Ga", 0.4947, 0.5084, 0.5949], ["Ga", 0.6529, 0.8161, 0.595], ["Ga", 0.495, 0.0058, 0.5989], ["Ga", 0.6685, 0.343, 0.599], ["Ga", 0.8391, 0.6715, 0.597], ["Ga", 0.8308, 0.1652, 0.5906], ["N", 0.174, 0.6746, 0.5803], ["N", 0.3364, 0.0167, 0.5838], ["N", 0.1578, 0.1625, 0.5807], ["N", 0.3269, 0.4998, 0.5796], ["N", 0.4934, 0.8334, 0.5859], ["N", 0.504, 0.3424, 0.5831], ["N", 0.671, 0.6654, 0.5812], ["N", 0.8253, 0.9924, 0.5851], ["N", 0.6669, 0.1728, 0.584], ["N", 0.8444, 0.5029, 0.5855], ["N", 0.0017, 0.8327, 0.5809], ["N", 0.0034, 0.3303, 0.5848], ["Ga", 0.168, 0.6677, 0.5403], ["Ga", 0.3336, 0.0027, 0.5419], ["Ga", 0.1663, 0.1663, 0.5403], ["Ga", 0.3325, 0.5006, 0.5399], ["Ga", 0.4974, 0.8326, 0.5422], ["Ga", 0.5003, 0.3342, 0.5415], ["Ga", 0.6675, 0.6659, 0.5404], ["Ga", 0.8329, 0.9976, 0.5409], ["Ga", 0.6646, 0.1678, 0.5413], ["Ga", 0.8352, 0.5009, 0.5424], ["Ga", 0.0003, 0.8326, 0.5405], ["Ga", 0.0028, 0.3349, 0.5412], ["N", 0.0, 0.5, 0.5275], ["N", 0.1667, 0.8333, 0.5275], ["N", 0.0, 0.0, 0.5275], ["N", 0.1667, 0.3333, 0.5275], ["N", 0.3333, 0.6667, 0.5275], ["N", 0.3333, 0.1667, 0.5275], ["N", 0.5, 0.5, 0.5275], ["N", 0.6667, 0.8333, 0.5275], ["N", 0.5, 0.0, 0.5275], ["N", 0.6667, 0.3333, 0.5275], ["N", 0.8333, 0.6667, 0.5275], ["N", 0.8333, 0.1667, 0.5275], ["Ga", 0.0, 0.5, 0.4859], ["Ga", 0.1667, 0.8333, 0.4859], ["Ga", 0.0, 0.0, 0.4859], ["Ga", 0.1667, 0.3333, 0.4859], ["Ga", 0.3333, 0.6667, 0.4859], ["Ga", 0.3333, 0.1667, 0.4859], ["Ga", 0.5, 0.5, 0.4859], ["Ga", 0.6667, 0.8333, 0.4859], ["Ga", 0.5, 0.0, 0.4859], ["Ga", 0.6667, 0.3333, 0.4859], ["Ga", 0.8333, 0.6667, 0.4859], ["Ga", 0.8333, 0.1667, 0.4859], ["N", 0.1667, 0.6667, 0.4723], ["N", 0.3333, 1.0, 0.4723], ["N", 0.1667, 0.1667, 0.4723], ["N", 0.3333, 0.5, 0.4723], ["N", 0.5, 0.8333, 0.4723], ["N", 0.5, 0.3333, 0.4723], ["N", 0.6667, 0.6667, 0.4723], ["N", 0.8333, 1.0, 0.4723], ["N", 0.6667, 0.1667, 0.4723], ["N", 0.8333, 0.5, 0.4723], ["N", 0.0, 0.8333, 0.4723], ["N", 1.0, 0.3333, 0.4723], ["Ga", 0.1667, 0.6667, 0.4307], ["Ga", 0.3333, 1.0, 0.4307], ["Ga", 0.1667, 0.1667, 0.4307], ["Ga", 0.3333, 0.5, 0.4307], ["Ga", 0.5, 0.8333, 0.4307], ["Ga", 0.5, 0.3333, 0.4307], ["Ga", 0.6667, 0.6667, 0.4307], ["Ga", 0.8333, 1.0, 0.4307], ["Ga", 0.6667, 0.1667, 0.4307], ["Ga", 0.8333, 0.5, 0.4307], ["Ga", 0.0, 0.8333, 0.4307], ["Ga", 1.0, 0.3333, 0.4307], ["N", 0.0, 0.5, 0.4171], ["N", 0.1667, 0.8333, 0.4171], ["N", 0.0, 0.0, 0.4171], ["N", 0.1667, 0.3333, 0.4171], ["N", 0.3333, 0.6667, 0.4171], ["N", 0.3333, 0.1667, 0.4171], ["N", 0.5, 0.5, 0.4171], ["N", 0.6667, 0.8333, 0.4171], ["N", 0.5, 0.0, 0.4171], ["N", 0.6667, 0.3333, 0.4171], ["N", 0.8333, 0.6667, 0.4171], ["N", 0.8333, 0.1667, 0.4171], ["Ga", 0.0, 0.5, 0.3755], ["Ga", 0.1667, 0.8333, 0.3755], ["Ga", 0.0, 0.0, 0.3755], ["Ga", 0.1667, 0.3333, 0.3755], ["Ga", 0.3333, 0.6667, 0.3755], ["Ga", 0.3333, 0.1667, 0.3755], ["Ga", 0.5, 0.5, 0.3755], ["Ga", 0.6667, 0.8333, 0.3755], ["Ga", 0.5, 0.0, 0.3755], ["Ga", 0.6667, 0.3333, 0.3755], ["Ga", 0.8333, 0.6667, 0.3755], ["Ga", 0.8333, 0.1667, 0.3755], ["N", 0.1667, 0.6667, 0.3619], ["N", 0.3333, 1.0, 0.3619], ["N", 0.1667, 0.1667, 0.3619], ["N", 0.3333, 0.5, 0.3619], ["N", 0.5, 0.8333, 0.3619], ["N", 0.5, 0.3333, 0.3619], ["N", 0.6667, 0.6667, 0.3619], ["N", 0.8333, 1.0, 0.3619], ["N", 0.6667, 0.1667, 0.3619], ["N", 0.8333, 0.5, 0.3619], ["N", 0.0, 0.8333, 0.3619], ["N", 1.0, 0.3333, 0.3619], ["H", 0.3333, 1.0, 0.3403], ["H", 0.1667, 0.1667, 0.3403], ["H", 0.3333, 0.5, 0.3403], ["H", 0.5, 0.8333, 0.3403], ["H", 0.6667, 0.6667, 0.3403], ["H", 0.6667, 0.1667, 0.3403], ["H", 0.8333, 0.5, 0.3403], ["H", 0.0, 0.8333, 0.3403], ["H", 1.0, 0.3333, 0.3403], ["Ga", 0.9983, 0.499, 0.0017], ["Ga", 0.1696, 0.834, 0.999], ["Ga", 0.0019, 0.0045, 0.0001], ["Ga", 0.1676, 0.332, 0.0022], ["Ga", 0.3297, 0.66, 0.0011], ["Ga", 0.332, 0.1666, 0.9995], ["Ga", 0.5031, 0.4975, 0.0015], ["Ga", 0.6679, 0.8292, 0.9994], ["Ga", 0.5003, 0.9949, 0.0006], ["Ga", 0.6662, 0.3378, 0.0014], ["Ga", 0.8385, 0.6731, 0.9988], ["Ga", 0.8293, 0.1647, 0.9999], ["N", 0.166, 0.6643, 0.014], ["N", 0.3374, 0.0018, 0.0131], ["N", 0.1685, 0.1682, 0.0152], ["N", 0.3346, 0.4982, 0.0141], ["N", 0.4987, 0.8269, 0.0133], ["N", 0.4979, 0.3291, 0.0145], ["N", 0.6687, 0.6654, 0.014], ["N", 0.831, 0.0002, 0.0131], ["N", 0.6645, 0.1656, 0.0135], ["N", 0.8349, 0.5059, 0.0143], ["N", 0.0058, 0.8392, 0.0133], ["N", 0.9981, 0.3284, 0.0137], ["Ga", 0.1666, 0.6669, 0.0553], ["Ga", 0.3338, 0.0005, 0.0547], ["Ga", 0.1671, 0.1665, 0.0558], ["Ga", 0.3339, 0.5, 0.0556], ["Ga", 0.5003, 0.8323, 0.0551], ["Ga", 0.4993, 0.3321, 0.0555], ["Ga", 0.6677, 0.6668, 0.0551], ["Ga", 0.8332, 0.0001, 0.0548], ["Ga", 0.6663, 0.1665, 0.0552], ["Ga", 0.8336, 0.5017, 0.0553], ["Ga", 0.001, 0.8341, 0.0547], ["Ga", 0.9994, 0.3322, 0.0554], ["N", 0.0, 0.5, 0.0688], ["N", 0.1667, 0.8333, 0.0688], ["N", 0.0, 0.0, 0.0688], ["N", 0.1667, 0.3333, 0.0688], ["N", 0.3333, 0.6667, 0.0688], ["N", 0.3333, 0.1667, 0.0688], ["N", 0.5, 0.5, 0.0688], ["N", 0.6667, 0.8333, 0.0688], ["N", 0.5, 0.0, 0.0688], ["N", 0.6667, 0.3333, 0.0688], ["N", 0.8333, 0.6667, 0.0688], ["N", 0.8333, 0.1667, 0.0688], ["Ga", 0.0, 0.5, 0.1104], ["Ga", 0.1667, 0.8333, 0.1104], ["Ga", 0.0, 0.0, 0.1104], ["Ga", 0.1667, 0.3333, 0.1104], ["Ga", 0.3333, 0.6667, 0.1104], ["Ga", 0.3333, 0.1667, 0.1104], ["Ga", 0.5, 0.5, 0.1104], ["Ga", 0.6667, 0.8333, 0.1104], ["Ga", 0.5, 0.0, 0.1104], ["Ga", 0.6667, 0.3333, 0.1104], ["Ga", 0.8333, 0.6667, 0.1104], ["Ga", 0.8333, 0.1667, 0.1104], ["N", 0.1667, 0.6667, 0.124], ["N", 0.3333, 1.0, 0.124], ["N", 0.1667, 0.1667, 0.124], ["N", 0.3333, 0.5, 0.124], ["N", 0.5, 0.8333, 0.124], ["N", 0.5, 0.3333, 0.124], ["N", 0.6667, 0.6667, 0.124], ["N", 0.8333, 1.0, 0.124], ["N", 0.6667, 0.1667, 0.124], ["N", 0.8333, 0.5, 0.124], ["N", 0.0, 0.8333, 0.124], ["N", 1.0, 0.3333, 0.124], ["Ga", 0.1667, 0.6667, 0.1656], ["Ga", 0.3333, 1.0, 0.1656], ["Ga", 0.1667, 0.1667, 0.1656], ["Ga", 0.3333, 0.5, 0.1656], ["Ga", 0.5, 0.8333, 0.1656], ["Ga", 0.5, 0.3333, 0.1656], ["Ga", 0.6667, 0.6667, 0.1656], ["Ga", 0.8333, 1.0, 0.1656], ["Ga", 0.6667, 0.1667, 0.1656], ["Ga", 0.8333, 0.5, 0.1656], ["Ga", 0.0, 0.8333, 0.1656], ["Ga", 1.0, 0.3333, 0.1656], ["N", 0.0, 0.5, 0.1792], ["N", 0.1667, 0.8333, 0.1792], ["N", 0.0, 0.0, 0.1792], ["N", 0.1667, 0.3333, 0.1792], ["N", 0.3333, 0.6667, 0.1792], ["N", 0.3333, 0.1667, 0.1792], ["N", 0.5, 0.5, 0.1792], ["N", 0.6667, 0.8333, 0.1792], ["N", 0.5, 0.0, 0.1792], ["N", 0.6667, 0.3333, 0.1792], ["N", 0.8333, 0.6667, 0.1792], ["N", 0.8333, 0.1667, 0.1792], ["Ga", 0.0, 0.5, 0.2208], ["Ga", 0.1667, 0.8333, 0.2208], ["Ga", 0.0, 0.0, 0.2208], ["Ga", 0.1667, 0.3333, 0.2208], ["Ga", 0.3333, 0.6667, 0.2208], ["Ga", 0.3333, 0.1667, 0.2208], ["Ga", 0.5, 0.5, 0.2208], ["Ga", 0.6667, 0.8333, 0.2208], ["Ga", 0.5, 0.0, 0.2208], ["Ga", 0.6667, 0.3333, 0.2208], ["Ga", 0.8333, 0.6667, 0.2208], ["Ga", 0.8333, 0.1667, 0.2208], ["N", 0.1667, 0.6667, 0.2344], ["N", 0.3333, 1.0, 0.2344], ["N", 0.1667, 0.1667, 0.2344], ["N", 0.3333, 0.5, 0.2344], ["N", 0.5, 0.8333, 0.2344], ["N", 0.5, 0.3333, 0.2344], ["N", 0.6667, 0.6667, 0.2344], ["N", 0.8333, 1.0, 0.2344], ["N", 0.6667, 0.1667, 0.2344], ["N", 0.8333, 0.5, 0.2344], ["N", 0.0, 0.8333, 0.2344], ["N", 1.0, 0.3333, 0.2344], ["H", 0.3333, 1.0, 0.2561], ["H", 0.1667, 0.1667, 0.2561], ["H", 0.3333, 0.5, 0.2561], ["H", 0.5, 0.8333, 0.2561], ["H", 0.6667, 0.6667, 0.2561], ["H", 0.6667, 0.1667, 0.2561], ["H", 0.8333, 0.5, 0.2561], ["H", 0.0, 0.8333, 0.2561], ["H", 1.0, 0.3333, 0.2561], ["O", 0.3018, 0.3202, 0.6243], ["O", 0.6585, 0.3899, 0.6357], ["O", 0.2962, 0.1694, 0.9615], ["O", 0.2607, 0.4303, 0.8249], ["O", 0.9738, 0.4542, 0.9641], ["O", 0.1463, 0.1693, 0.8086], ["Ga", 0.3912, 0.4686, 0.6518], ["O", 0.642, 0.8181, 0.8766], ["O", 0.3498, 0.8194, 0.907], ["O", 0.0188, 0.0713, 0.9636], ["Ga", 0.0668, 0.068, 0.8856], ["O", 0.4193, 0.049, 0.8511], ["Si", 0.2732, 0.5747, 0.8346], ["O", 0.1843, 0.8044, 0.8494], ["O", 0.6901, 0.7584, 0.8256], ["Si", 0.7333, 0.8656, 0.7996], ["Ga", 0.5903, 0.5007, 0.7129], ["O", 0.8427, 0.893, 0.6718], ["Ga", 0.3295, 0.8152, 0.9442], ["Si", 0.5779, 0.7036, 0.8511], ["Si", 0.2912, 0.3061, 0.8175], ["O", 0.1771, 0.6804, 0.6755], ["O", 0.2148, 0.5622, 0.8679], ["O", 0.8777, 0.397, 0.72], ["O", 0.3457, 0.27, 0.8465], ["O", 0.0954, 0.3572, 0.7207], ["O", 0.4858, 0.4137, 0.6753], ["O", 0.8532, 0.1674, 0.6986], ["O", 0.5869, 0.6557, 0.7209], ["Si", 0.6119, 0.3725, 0.6685], ["O", 0.1566, 0.1776, 0.9148], ["O", 0.5153, 0.949, 0.961], ["O", 0.5487, 0.2114, 0.6783], ["O", 0.13, 0.4643, 0.9195], ["O", 0.3063, 0.6324, 0.9604], ["O", 0.2877, 0.3069, 0.7413], ["Si", 0.519, 0.5023, 0.9306], ["O", 0.3192, 0.9634, 0.6755], ["Ga", 0.2101, 0.7356, 0.8829], ["Si", 0.1657, 0.1777, 0.9489], ["O", 0.1871, 0.8533, 0.7623], ["O", 0.8952, 0.0448, 0.8739], ["O", 0.0325, 0.5947, 0.8902], ["Ga", 0.49, 0.3814, 0.8688], ["O", 0.6377, 0.0929, 0.7516], ["Si", 0.406, 0.2962, 0.76], ["O", 0.748, 0.9332, 0.7245], ["O", 0.8575, 0.8832, 0.915], ["O", 0.0238, 0.9464, 0.7686], ["Si", 0.3045, 0.9873, 0.7796], ["Si", 0.6384, 0.7864, 0.741], ["O", 0.6944, 0.3632, 0.9631], ["Ga", 0.8683, 0.4964, 0.7482], ["Si", 0.1241, 0.2378, 0.7337], ["Si", 0.7655, 0.9326, 0.8953], ["O", 0.1995, 0.8164, 0.6303], ["O", 0.5536, 0.1273, 0.9238], ["Ga", 0.0443, 0.6443, 0.8234], ["O", 0.5046, 0.4757, 0.9638], ["Ga", 0.6304, 0.299, 0.909], ["O", 0.4359, 0.6939, 0.8388], ["O", 0.5221, 0.0436, 0.636], ["Si", 0.818, 0.3489, 0.8119], ["Si", 0.0227, 0.7975, 0.7698], ["O", 0.8347, 0.4016, 0.7799], ["Si", 0.6366, 0.0614, 0.9386], ["Si", 0.584, 0.1664, 0.8491], ["Si", 0.7751, 0.771, 0.942], ["Si", 0.4861, 0.0483, 0.6692], ["Si", 0.1845, 0.8234, 0.664], ["O", 0.8652, 0.7254, 0.9613], ["O", 0.0438, 0.8257, 0.6723], ["O", 0.8875, 0.2506, 0.8175], ["O", 0.0773, 0.1115, 0.7112], ["O", 0.0274, 0.1787, 0.7622], ["O", 0.5584, 0.9833, 0.6885], ["O", 0.8884, 0.9929, 0.8064], ["O", 0.8153, 0.3675, 0.9163], ["O", 0.8384, 0.7218, 0.6334], ["O", 0.7035, 0.0015, 0.9166], ["Ga", 0.9006, 0.016, 0.6998], ["O", 0.6798, 0.1098, 0.8626], ["O", 0.4852, 0.6161, 0.6254], ["O", 0.243, 0.9981, 0.8105], ["O", 0.426, 0.9535, 0.7865], ["O", 0.6949, 0.8306, 0.9612], ["O", 0.8905, 0.4814, 0.8337], ["O", 0.5572, 0.5603, 0.8629], ["O", 0.5123, 0.3767, 0.9103], ["O", 0.9856, 0.7363, 0.8015], ["O", 0.2839, 0.5129, 0.6723], ["O", 0.1868, 0.6155, 0.8135], ["Si", 0.2535, 0.9752, 0.8439], ["O", 0.1589, 0.5351, 0.6264], ["Si", 0.0239, 0.0727, 0.7863], ["O", 0.9232, 0.6781, 0.747], ["Si", 0.9409, 0.8567, 0.6526], ["O", 0.0386, 0.9939, 0.6328], ["O", 0.1995, 0.8343, 0.9617], ["O", 0.5984, 0.2951, 0.8701], ["O", 0.1946, 0.3443, 0.9602], ["O", 0.6628, 0.6399, 0.9228], ["Si", 0.9602, 0.3372, 0.7032], ["Ga", 0.8636, 0.1853, 0.8532], ["Ga", 0.6785, 0.0603, 0.7168], ["O", 0.7776, 0.181, 0.9584], ["O", 0.6476, 0.2481, 0.8194], ["O", 0.7174, 0.782, 0.7701], ["O", 0.5531, 0.3904, 0.7442], ["O", 0.515, 0.8184, 0.7509], ["O", 0.1566, 0.0073, 0.8648], ["Si", 0.5555, 0.9552, 0.7713], ["O", 0.3825, 0.5112, 0.9206], ["O", 0.4046, 0.3526, 0.792], ["Si", 0.2537, 0.4909, 0.9401], ["O", 0.719, 0.4813, 0.6918], ["Si", 0.1602, 0.5376, 0.6623], ["Si", 0.0684, 0.4695, 0.8884], ["Si", 0.8262, 0.3561, 0.95], ["O", 0.0091, 0.4067, 0.6716], ["O", 0.6418, 0.9424, 0.7978], ["O", 0.9873, 0.3162, 0.8768], ["O", 0.3615, 0.1325, 0.7627]]}, "structure_after_r2scan": {"lattice_angstrom": [[9.567, 5.524, 0.0], [-9.567, 5.524, 0.0], [0.0, 0.0, 47.049]], "sites_fractional": [["Ga", 0.0213, 0.5094, 0.5966], ["Ga", 0.1696, 0.8377, 0.5941], ["Ga", 0.002, 0.9958, 0.596], ["Ga", 0.1788, 0.334, 0.5962], ["Ga", 0.3283, 0.6552, 0.5984], ["Ga", 0.3304, 0.1843, 0.5958], ["Ga", 0.4903, 0.5043, 0.5953], ["Ga", 0.6513, 0.8128, 0.5963], ["Ga", 0.4963, 0.0038, 0.5991], ["Ga", 0.6685, 0.3442, 0.5986], ["Ga", 0.8379, 0.6721, 0.5972], ["Ga", 0.8304, 0.1638, 0.5911], ["N", 0.1751, 0.6735, 0.5805], ["N", 0.3368, 0.0142, 0.584], ["N", 0.1595, 0.1631, 0.5809], ["N", 0.326, 0.4996, 0.5793], ["N", 0.4952, 0.8337, 0.5852], ["N", 0.5031, 0.3406, 0.5826], ["N", 0.6681, 0.6622, 0.5815], ["N", 0.8251, 0.9911, 0.5852], ["N", 0.6667, 0.1727, 0.5843], ["N", 0.8449, 0.5042, 0.5854], ["N", 0.0019, 0.8329, 0.5809], ["N", 0.0028, 0.3297, 0.5845], ["Ga", 0.1684, 0.6677, 0.5405], ["Ga", 0.3338, 0.0024, 0.542], ["Ga", 0.1662, 0.1664, 0.5404], ["Ga", 0.3327, 0.5007, 0.5397], ["Ga", 0.4978, 0.8326, 0.5424], ["Ga", 0.5004, 0.3345, 0.5414], ["Ga", 0.6671, 0.6657, 0.5408], ["Ga", 0.8324, 0.9969, 0.5414], ["Ga", 0.6645, 0.1678, 0.5416], ["Ga", 0.8356, 0.5014, 0.5426], ["Ga", 0.0002, 0.8326, 0.5407], ["Ga", 0.0026, 0.3347, 0.5413], ["N", 0.0, 0.5, 0.5275], ["N", 0.1667, 0.8333, 0.5275], ["N", 0.0, 0.0, 0.5275], ["N", 0.1667, 0.3333, 0.5275], ["N", 0.3333, 0.6667, 0.5275], ["N", 0.3333, 0.1667, 0.5275], ["N", 0.5, 0.5, 0.5275], ["N", 0.6667, 0.8333, 0.5275], ["N", 0.5, 0.0, 0.5275], ["N", 0.6667, 0.3333, 0.5275], ["N", 0.8333, 0.6667, 0.5275], ["N", 0.8333, 0.1667, 0.5275], ["Ga", 0.0, 0.5, 0.4859], ["Ga", 0.1667, 0.8333, 0.4859], ["Ga", 0.0, 0.0, 0.4859], ["Ga", 0.1667, 0.3333, 0.4859], ["Ga", 0.3333, 0.6667, 0.4859], ["Ga", 0.3333, 0.1667, 0.4859], ["Ga", 0.5, 0.5, 0.4859], ["Ga", 0.6667, 0.8333, 0.4859], ["Ga", 0.5, 0.0, 0.4859], ["Ga", 0.6667, 0.3333, 0.4859], ["Ga", 0.8333, 0.6667, 0.4859], ["Ga", 0.8333, 0.1667, 0.4859], ["N", 0.1667, 0.6667, 0.4723], ["N", 0.3333, 1.0, 0.4723], ["N", 0.1667, 0.1667, 0.4723], ["N", 0.3333, 0.5, 0.4723], ["N", 0.5, 0.8333, 0.4723], ["N", 0.5, 0.3333, 0.4723], ["N", 0.6667, 0.6667, 0.4723], ["N", 0.8333, 1.0, 0.4723], ["N", 0.6667, 0.1667, 0.4723], ["N", 0.8333, 0.5, 0.4723], ["N", 0.0, 0.8333, 0.4723], ["N", 1.0, 0.3333, 0.4723], ["Ga", 0.1667, 0.6667, 0.4307], ["Ga", 0.3333, 1.0, 0.4307], ["Ga", 0.1667, 0.1667, 0.4307], ["Ga", 0.3333, 0.5, 0.4307], ["Ga", 0.5, 0.8333, 0.4307], ["Ga", 0.5, 0.3333, 0.4307], ["Ga", 0.6667, 0.6667, 0.4307], ["Ga", 0.8333, 1.0, 0.4307], ["Ga", 0.6667, 0.1667, 0.4307], ["Ga", 0.8333, 0.5, 0.4307], ["Ga", 0.0, 0.8333, 0.4307], ["Ga", 1.0, 0.3333, 0.4307], ["N", 0.0, 0.5, 0.4171], ["N", 0.1667, 0.8333, 0.4171], ["N", 0.0, 0.0, 0.4171], ["N", 0.1667, 0.3333, 0.4171], ["N", 0.3333, 0.6667, 0.4171], ["N", 0.3333, 0.1667, 0.4171], ["N", 0.5, 0.5, 0.4171], ["N", 0.6667, 0.8333, 0.4171], ["N", 0.5, 0.0, 0.4171], ["N", 0.6667, 0.3333, 0.4171], ["N", 0.8333, 0.6667, 0.4171], ["N", 0.8333, 0.1667, 0.4171], ["Ga", 0.0, 0.5, 0.3755], ["Ga", 0.1667, 0.8333, 0.3755], ["Ga", 0.0, 0.0, 0.3755], ["Ga", 0.1667, 0.3333, 0.3755], ["Ga", 0.3333, 0.6667, 0.3755], ["Ga", 0.3333, 0.1667, 0.3755], ["Ga", 0.5, 0.5, 0.3755], ["Ga", 0.6667, 0.8333, 0.3755], ["Ga", 0.5, 0.0, 0.3755], ["Ga", 0.6667, 0.3333, 0.3755], ["Ga", 0.8333, 0.6667, 0.3755], ["Ga", 0.8333, 0.1667, 0.3755], ["N", 0.1667, 0.6667, 0.3619], ["N", 0.3333, 1.0, 0.3619], ["N", 0.1667, 0.1667, 0.3619], ["N", 0.3333, 0.5, 0.3619], ["N", 0.5, 0.8333, 0.3619], ["N", 0.5, 0.3333, 0.3619], ["N", 0.6667, 0.6667, 0.3619], ["N", 0.8333, 1.0, 0.3619], ["N", 0.6667, 0.1667, 0.3619], ["N", 0.8333, 0.5, 0.3619], ["N", 0.0, 0.8333, 0.3619], ["N", 1.0, 0.3333, 0.3619], ["H", 0.3333, 1.0, 0.3403], ["H", 0.1667, 0.1667, 0.3403], ["H", 0.3333, 0.5, 0.3403], ["H", 0.5, 0.8333, 0.3403], ["H", 0.6667, 0.6667, 0.3403], ["H", 0.6667, 0.1667, 0.3403], ["H", 0.8333, 0.5, 0.3403], ["H", 0.0, 0.8333, 0.3403], ["H", 1.0, 0.3333, 0.3403], ["Ga", 0.9969, 0.498, 0.0012], ["Ga", 0.1685, 0.833, 0.9989], ["Ga", 0.0005, 0.0035, 1.0], ["Ga", 0.1667, 0.331, 0.002], ["Ga", 0.3283, 0.6585, 0.0009], ["Ga", 0.3306, 0.1654, 0.9992], ["Ga", 0.5022, 0.4967, 0.0014], ["Ga", 0.6662, 0.8273, 0.9991], ["Ga", 0.4995, 0.9938, 0.0005], ["Ga", 0.6651, 0.3368, 0.0013], ["Ga", 0.8377, 0.6724, 0.9989], ["Ga", 0.8286, 0.1638, 0.9996], ["N", 0.1648, 0.6629, 0.0139], ["N", 0.3367, 0.0011, 0.0129], ["N", 0.1674, 0.1675, 0.0151], ["N", 0.3336, 0.4971, 0.0141], ["N", 0.4975, 0.8257, 0.0132], ["N", 0.4968, 0.3281, 0.0144], ["N", 0.668, 0.6643, 0.014], ["N", 0.8294, 0.9988, 0.0129], ["N", 0.664, 0.1648, 0.0134], ["N", 0.8342, 0.5051, 0.0142], ["N", 0.0052, 0.8387, 0.0132], ["N", 0.9974, 0.3277, 0.0135], ["Ga", 0.1663, 0.6667, 0.0552], ["Ga", 0.3337, 0.0006, 0.0546], ["Ga", 0.167, 0.1665, 0.0557], ["Ga", 0.3337, 0.4999, 0.0555], ["Ga", 0.5001, 0.8322, 0.055], ["Ga", 0.4991, 0.332, 0.0554], ["Ga", 0.6676, 0.6666, 0.0551], ["Ga", 0.8329, 1.0, 0.0547], ["Ga", 0.6662, 0.1664, 0.0551], ["Ga", 0.8336, 0.5018, 0.0552], ["Ga", 0.0009, 0.8341, 0.0546], ["Ga", 0.9994, 0.3321, 0.0552], ["N", 0.0, 0.5, 0.0688], ["N", 0.1667, 0.8333, 0.0688], ["N", 0.0, 0.0, 0.0688], ["N", 0.1667, 0.3333, 0.0688], ["N", 0.3333, 0.6667, 0.0688], ["N", 0.3333, 0.1667, 0.0688], ["N", 0.5, 0.5, 0.0688], ["N", 0.6667, 0.8333, 0.0688], ["N", 0.5, 0.0, 0.0688], ["N", 0.6667, 0.3333, 0.0688], ["N", 0.8333, 0.6667, 0.0688], ["N", 0.8333, 0.1667, 0.0688], ["Ga", 0.0, 0.5, 0.1104], ["Ga", 0.1667, 0.8333, 0.1104], ["Ga", 0.0, 0.0, 0.1104], ["Ga", 0.1667, 0.3333, 0.1104], ["Ga", 0.3333, 0.6667, 0.1104], ["Ga", 0.3333, 0.1667, 0.1104], ["Ga", 0.5, 0.5, 0.1104], ["Ga", 0.6667, 0.8333, 0.1104], ["Ga", 0.5, 0.0, 0.1104], ["Ga", 0.6667, 0.3333, 0.1104], ["Ga", 0.8333, 0.6667, 0.1104], ["Ga", 0.8333, 0.1667, 0.1104], ["N", 0.1667, 0.6667, 0.124], ["N", 0.3333, 1.0, 0.124], ["N", 0.1667, 0.1667, 0.124], ["N", 0.3333, 0.5, 0.124], ["N", 0.5, 0.8333, 0.124], ["N", 0.5, 0.3333, 0.124], ["N", 0.6667, 0.6667, 0.124], ["N", 0.8333, 1.0, 0.124], ["N", 0.6667, 0.1667, 0.124], ["N", 0.8333, 0.5, 0.124], ["N", 0.0, 0.8333, 0.124], ["N", 1.0, 0.3333, 0.124], ["Ga", 0.1667, 0.6667, 0.1656], ["Ga", 0.3333, 1.0, 0.1656], ["Ga", 0.1667, 0.1667, 0.1656], ["Ga", 0.3333, 0.5, 0.1656], ["Ga", 0.5, 0.8333, 0.1656], ["Ga", 0.5, 0.3333, 0.1656], ["Ga", 0.6667, 0.6667, 0.1656], ["Ga", 0.8333, 1.0, 0.1656], ["Ga", 0.6667, 0.1667, 0.1656], ["Ga", 0.8333, 0.5, 0.1656], ["Ga", 0.0, 0.8333, 0.1656], ["Ga", 1.0, 0.3333, 0.1656], ["N", 0.0, 0.5, 0.1792], ["N", 0.1667, 0.8333, 0.1792], ["N", 0.0, 0.0, 0.1792], ["N", 0.1667, 0.3333, 0.1792], ["N", 0.3333, 0.6667, 0.1792], ["N", 0.3333, 0.1667, 0.1792], ["N", 0.5, 0.5, 0.1792], ["N", 0.6667, 0.8333, 0.1792], ["N", 0.5, 0.0, 0.1792], ["N", 0.6667, 0.3333, 0.1792], ["N", 0.8333, 0.6667, 0.1792], ["N", 0.8333, 0.1667, 0.1792], ["Ga", 0.0, 0.5, 0.2208], ["Ga", 0.1667, 0.8333, 0.2208], ["Ga", 0.0, 0.0, 0.2208], ["Ga", 0.1667, 0.3333, 0.2208], ["Ga", 0.3333, 0.6667, 0.2208], ["Ga", 0.3333, 0.1667, 0.2208], ["Ga", 0.5, 0.5, 0.2208], ["Ga", 0.6667, 0.8333, 0.2208], ["Ga", 0.5, 0.0, 0.2208], ["Ga", 0.6667, 0.3333, 0.2208], ["Ga", 0.8333, 0.6667, 0.2208], ["Ga", 0.8333, 0.1667, 0.2208], ["N", 0.1667, 0.6667, 0.2344], ["N", 0.3333, 1.0, 0.2344], ["N", 0.1667, 0.1667, 0.2344], ["N", 0.3333, 0.5, 0.2344], ["N", 0.5, 0.8333, 0.2344], ["N", 0.5, 0.3333, 0.2344], ["N", 0.6667, 0.6667, 0.2344], ["N", 0.8333, 1.0, 0.2344], ["N", 0.6667, 0.1667, 0.2344], ["N", 0.8333, 0.5, 0.2344], ["N", 0.0, 0.8333, 0.2344], ["N", 1.0, 0.3333, 0.2344], ["H", 0.3333, 1.0, 0.2561], ["H", 0.1667, 0.1667, 0.2561], ["H", 0.3333, 0.5, 0.2561], ["H", 0.5, 0.8333, 0.2561], ["H", 0.6667, 0.6667, 0.2561], ["H", 0.6667, 0.1667, 0.2561], ["H", 0.8333, 0.5, 0.2561], ["H", 0.0, 0.8333, 0.2561], ["H", 1.0, 0.3333, 0.2561], ["O", 0.3097, 0.3311, 0.6238], ["O", 0.6558, 0.3953, 0.6348], ["O", 0.2917, 0.165, 0.9612], ["O", 0.2594, 0.4281, 0.823], ["O", 0.9703, 0.4519, 0.9637], ["O", 0.1459, 0.1669, 0.807], ["Ga", 0.3905, 0.4747, 0.6522], ["O", 0.633, 0.8101, 0.8776], ["O", 0.3442, 0.8123, 0.9067], ["O", 0.0151, 0.0684, 0.9635], ["Ga", 0.0612, 0.0642, 0.8852], ["O", 0.4129, 0.0442, 0.8512], ["Si", 0.2721, 0.5713, 0.8337], ["O", 0.1788, 0.7988, 0.8492], ["O", 0.6934, 0.7559, 0.8272], ["Si", 0.7318, 0.8605, 0.8009], ["Ga", 0.5892, 0.4958, 0.7131], ["O", 0.8427, 0.9001, 0.6718], ["Ga", 0.3268, 0.8107, 0.944], ["Si", 0.5743, 0.6983, 0.8515], ["Si", 0.2891, 0.3021, 0.8172], ["O", 0.166, 0.6749, 0.6758], ["O", 0.2154, 0.5566, 0.8672], ["O", 0.8761, 0.3945, 0.7209], ["O", 0.3358, 0.2652, 0.8471], ["O", 0.0965, 0.3567, 0.7211], ["O", 0.4866, 0.4196, 0.6751], ["O", 0.8526, 0.1647, 0.7], ["O", 0.5893, 0.6519, 0.7215], ["Si", 0.6073, 0.3716, 0.6676], ["O", 0.1517, 0.1729, 0.9145], ["O", 0.513, 0.9466, 0.9609], ["O", 0.5365, 0.2075, 0.675], ["O", 0.1275, 0.4574, 0.9189], ["O", 0.3011, 0.6271, 0.9602], ["O", 0.2859, 0.3043, 0.7427], ["Si", 0.5153, 0.4968, 0.9307], ["O", 0.314, 0.9566, 0.6752], ["Ga", 0.2055, 0.7291, 0.8824], ["Si", 0.1617, 0.174, 0.9485], ["O", 0.1819, 0.8484, 0.7621], ["O", 0.8877, 0.0367, 0.8735], ["O", 0.0291, 0.5852, 0.8892], ["Ga", 0.4818, 0.3745, 0.8692], ["O", 0.6415, 0.0881, 0.7539], ["Si", 0.4051, 0.2902, 0.7605], ["O", 0.7473, 0.9283, 0.7252], ["O", 0.8513, 0.878, 0.9151], ["O", 0.0179, 0.9413, 0.7682], ["Si", 0.3008, 0.9809, 0.7795], ["Si", 0.6389, 0.782, 0.742], ["O", 0.6917, 0.3616, 0.963], ["Ga", 0.863, 0.4932, 0.7488], ["Si", 0.1239, 0.2361, 0.7341], ["Si", 0.7596, 0.9268, 0.8954], ["O", 0.1855, 0.8081, 0.6305], ["O", 0.5493, 0.1233, 0.9236], ["Ga", 0.0382, 0.6379, 0.8235], ["O", 0.4992, 0.4706, 0.9638], ["Ga", 0.6258, 0.2947, 0.9086], ["O", 0.4352, 0.6899, 0.8378], ["O", 0.5179, 0.023, 0.6367], ["Si", 0.8114, 0.343, 0.8121], ["Si", 0.0179, 0.7932, 0.7697], ["O", 0.8271, 0.398, 0.7802], ["Si", 0.6332, 0.0585, 0.9383], ["Si", 0.5777, 0.1612, 0.849], ["Si", 0.7708, 0.7651, 0.9418], ["Si", 0.4814, 0.0426, 0.6693], ["Si", 0.176, 0.8186, 0.6642], ["O", 0.8635, 0.7238, 0.9613], ["O", 0.037, 0.8242, 0.6726], ["O", 0.8801, 0.2439, 0.8172], ["O", 0.0807, 0.1128, 0.7111], ["O", 0.0197, 0.1723, 0.7615], ["O", 0.5558, 0.9885, 0.6907], ["O", 0.8861, 0.9913, 0.8065], ["O", 0.8104, 0.3631, 0.9159], ["O", 0.8334, 0.7311, 0.6327], ["O", 0.7009, 0.9991, 0.9165], ["Ga", 0.9017, 0.0158, 0.7011], ["O", 0.6747, 0.1068, 0.8629], ["O", 0.4816, 0.6233, 0.6249], ["O", 0.2382, 0.9922, 0.8102], ["O", 0.4207, 0.9451, 0.7865], ["O", 0.6865, 0.821, 0.9609], ["O", 0.8855, 0.4749, 0.834], ["O", 0.5496, 0.553, 0.8629], ["O", 0.5053, 0.3695, 0.9105], ["O", 0.9805, 0.7301, 0.8013], ["O", 0.2819, 0.516, 0.6726], ["O", 0.1828, 0.6121, 0.8135], ["Si", 0.2472, 0.9693, 0.8436], ["O", 0.1532, 0.5306, 0.627], ["Si", 0.0196, 0.0686, 0.7859], ["O", 0.918, 0.6744, 0.7467], ["Si", 0.9391, 0.8615, 0.6528], ["O", 0.0407, 0.9975, 0.6331], ["O", 0.1982, 0.8312, 0.9616], ["O", 0.5928, 0.2909, 0.8698], ["O", 0.192, 0.3409, 0.9599], ["O", 0.6614, 0.6315, 0.9229], ["Si", 0.9592, 0.3348, 0.7043], ["Ga", 0.8576, 0.1795, 0.8529], ["Ga", 0.6788, 0.058, 0.7186], ["O", 0.7737, 0.1787, 0.9581], ["O", 0.6407, 0.2415, 0.8192], ["O", 0.7158, 0.7768, 0.7713], ["O", 0.5509, 0.383, 0.7439], ["O", 0.5153, 0.8139, 0.7516], ["O", 0.1487, 0.0012, 0.8642], ["Si", 0.5533, 0.948, 0.7726], ["O", 0.381, 0.5091, 0.9205], ["O", 0.408, 0.3454, 0.7928], ["Si", 0.251, 0.487, 0.9397], ["O", 0.7155, 0.4731, 0.6916], ["Si", 0.1538, 0.5343, 0.6628], ["Si", 0.0689, 0.463, 0.8875], ["Si", 0.8222, 0.3533, 0.9496], ["O", 0.0054, 0.4012, 0.6724], ["O", 0.6341, 0.9305, 0.7996], ["O", 0.9881, 0.3089, 0.8759], ["O", 0.359, 0.1259, 0.7623]]}, "definitions": "The barrier for holes is the channel's valence edge less the insulator's, and that for electrons is the insulator's conduction edge less the channel's. By our own rule, the glass's valence edge passes over one filled level for every 20 anions, which in oxides usually puts it 0.2 to 0.7 eV under the highest, and with nitrogen can put it further. Its conduction edge passes over up to as many empty levels that are spread over fewer than ten atoms.", "run_times": ["r²SCAN and HSE06 on the channel's crystal (4 atoms): 11 s on 16 vCPUs (Intel Xeon).", "melt, quench and vibrations of the glass with PET-MAD, 6 runs (114 atoms): 1,283 to 2,801 s each on 4 vCPUs (AMD EPYC, Intel Xeon).", "r²SCAN relaxation of the glass in the DFT code, 6 runs (114 atoms): 145 to 784 s each on 16 vCPUs (AMD EPYC, Intel Xeon).", "levels of the glass in the DFT code, once with HSE06 and twice with dielectric-dependent PBE0, 6 runs (114 atoms): 273 to 791 s each on 16 vCPUs (AMD EPYC, Intel Xeon).", "melt and quench of the insulator on the channel with PET-MAD, 10 runs (291 atoms): 973 to 1,853 s each on 16 vCPUs (AMD EPYC, Intel Xeon).", "r²SCAN relaxation of the stack in the DFT code, 10 runs (381 atoms): 405 to 937 s each on 16 vCPUs (AMD EPYC, Intel Xeon)."]}